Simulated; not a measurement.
{"formula": "Mg48Si34O85(OH)62", "space_group": "Pm", "property": "a first look at the mean thermal expansion and, from orthorhombic up, each axis's", "method": {"name": "quasi-harmonic phonons in a learned potential, starting from the crystal as relaxed in r²SCAN", "program": "the learned potential PET-MAD", "settings": {"potential": "PET-MAD"}, "in_general": "The potential, not DFT, relaxes the crystal, whose phonons are calculated with it pulled and pushed. Grüneisen's relation gives the expansion, at the volume of 0 K. A potential's phonons can change erratically with strain. Which axis expands most is often wrong. The potential gives the forces and stresses. Our own scripts relax the crystal and take its compliance and force constants by finite differences, phonopy interpolates those, and the scripts sum over the modes."}, "caution": "Some of these results are doubtful; see the notes after them.", "values": {"mean_linear_thermal_expansion_at_300_K_by_a_learned_potential_in_10⁻⁶/K": null, "mean_linear_thermal_expansion_from_300_to_1000_K_by_a_learned_potential_in_10⁻⁶/K": null, "mean_Grüneisen_parameter_at_300_K_by_a_learned_potential": null, "thermal_pressure_coefficient_at_300_K_by_a_learned_potential_in_MPa/K": null, "Reuss_bulk_modulus_at_300_K_by_a_learned_potential_in_GPa": null, "heat_capacity_at_constant_pressure_at_300_K_by_a_learned_potential_in_J/(K·mol_of_atoms)": null, "thermal_expansion_along_a_at_300_K_by_a_learned_potential_in_10⁻⁶/K": null, "thermal_expansion_along_b_at_300_K_by_a_learned_potential_in_10⁻⁶/K": null, "thermal_expansion_along_c_at_300_K_by_a_learned_potential_in_10⁻⁶/K": null}, "structure": {"cell": {"a": 7.27, "b": 9.238, "c": 43.406, "beta": 91.3}, "sites": [["Mg", "1a", 0, 0, 0], ["Mg", "1a", -0.0029, 0, 0.2498], ["Mg", "1a", 0.0213, 0, 0.1247], ["Mg", "1a", 0.827, 0, 0.6263], ["Mg", "1a", 0.8335, 0, 0.5017], ["Mg", "1a", 0.8597, 0, 0.7507], ["Mg", "1a", 0.9031, 0, 0.3765], ["Mg", "1a", 0.9339, 0, 0.8752], ["Mg", "1b", 0.0166, 0.5, 0.0623], ["Mg", "1b", 0.0154, 0.5, 0.1871], ["Mg", "1b", 0.8253, 0.5, 0.5641], ["Mg", "1b", 0.8377, 0.5, 0.6885], ["Mg", "1b", 0.8536, 0.5, 0.4391], ["Mg", "1b", 0.892, 0.5, 0.8131], ["Mg", "1b", 0.9496, 0.5, 0.3124], ["Mg", "1b", 0.9727, 0.5, 0.9375], ["Mg", "2c", -0.0111, 0.3341, 0.25], ["Mg", "2c", 0.0025, 0.3344, 1.0003], ["Mg", "2c", 0.0161, 0.1657, 0.0627], ["Mg", "2c", 0.0119, 0.1658, 0.1875], ["Mg", "2c", 0.0194, 0.3342, 0.125], ["Mg", "2c", 0.8278, 0.3342, 0.626], ["Mg", "2c", 0.8275, 0.1658, 0.5638], ["Mg", "2c", 0.8375, 0.1657, 0.6882], ["Mg", "2c", 0.8373, 0.3342, 0.5014], ["Mg", "2c", 0.8567, 0.3344, 0.7504], ["Mg", "2c", 0.8622, 0.1659, 0.4389], ["Mg", "2c", 0.893, 0.1664, 0.8125], ["Mg", "2c", 0.8975, 0.3342, 0.3759], ["Mg", "2c", 0.9341, 0.3353, 0.8753], ["Mg", "2c", 0.9551, 0.1659, 0.313], ["Mg", "2c", 0.9715, 0.1664, 0.9381], ["H", "1a", 0.1132, 0, 0.5456], ["H", "1a", 0.1179, 0, 0.6675], ["H", "1a", 0.1578, 0, 0.4242], ["H", "1a", 0.1645, 0, 0.7894], ["H", "1a", 0.2212, 0, 0.9146], ["H", "1a", 0.2366, 0, 0.2945], ["H", "1a", 0.2756, 0, 0.0395], ["H", "1a", 0.281, 0, 0.1664], ["H", "1a", 0.5619, 0, 0.5856], ["H", "1a", 0.5804, 0, 0.7119], ["H", "1a", 0.587, 0, 0.4576], ["H", "1a", 0.6449, 0, 0.8361], ["H", "1a", 0.6712, 0, 0.3316], ["H", "1a", 0.6984, 0, 0.9605], ["H", "1a", 0.7243, 0, 0.2044], ["H", "1a", 0.734, 0, 0.0826], ["H", "1b", 0.111, 0.5, 0.6065], ["H", "1b", 0.1257, 0.5, 0.4847], ["H", "1b", 0.1339, 0.5, 0.7284], ["H", "1b", 0.1989, 0.5, 0.8528], ["H", "1b", 0.1817, 0.5, 0.3573], ["H", "1b", 0.2567, 0.5, 0.9762], ["H", "1b", 0.2635, 0.5, 0.2309], ["H", "1b", 0.2839, 0.5, 0.1028], ["H", "1b", 0.5661, 0.5, 0.6487], ["H", "1b", 0.5674, 0.5, 0.5222], ["H", "1b", 0.6047, 0.5, 0.775], ["H", "1b", 0.6156, 0.5, 0.3942], ["H", "1b", 0.6686, 0.5, 0.8973], ["H", "1b", 0.6942, 0.5, 0.2648], ["H", "1b", 0.7237, 0.5, 0.0217], ["H", "1b", 0.7346, 0.5, 0.1435], ["H", "2c", 0.2227, 0.3266, 0.9148], ["H", "2c", 0.2253, 0.3276, 0.2947], ["H", "2c", 0.2567, 0.1709, 0.9784], ["H", "2c", 0.2768, 0.3265, 0.0419], ["H", "2c", 0.2635, 0.178, 0.2304], ["H", "2c", 0.2801, 0.3241, 0.1674], ["H", "2c", 0.2839, 0.1747, 0.1047], ["H", "2c", 0.5684, 0.1762, 0.5213], ["H", "2c", 0.562, 0.3249, 0.5839], ["H", "2c", 0.5657, 0.1739, 0.6465], ["H", "2c", 0.5789, 0.3272, 0.7092], ["H", "2c", 0.5871, 0.3217, 0.4583], ["H", "2c", 0.6046, 0.1703, 0.7727], ["H", "2c", 0.6272, 0.172, 0.3939], ["H", "2c", 0.6438, 0.3268, 0.8363], ["Si", "2c", 0.2076, 0.1657, 0.6068], ["Si", "2c", 0.2097, 0.3345, 0.5466], ["Si", "2c", 0.2144, 0.3343, 0.6672], ["Si", "2c", 0.2218, 0.1649, 0.4865], ["Si", "2c", 0.2306, 0.1655, 0.7274], ["Si", "2c", 0.2449, 0.3362, 0.4269], ["Si", "2c", 0.2564, 0.3353, 0.7872], ["Si", "2c", 0.3009, 0.1646, 0.8466], ["Si", "2c", 0.2926, 0.166, 0.3676], ["Si", "2c", 0.5657, 0.1646, 0.9031], ["Si", "2c", 0.5593, 0.3341, 0.3216], ["Si", "2c", 0.6057, 0.3354, 0.9626], ["Si", "2c", 0.6061, 0.1642, 0.2623], ["Si", "2c", 0.6266, 0.1654, 0.0223], ["Si", "2c", 0.6276, 0.3348, 0.2027], ["Si", "2c", 0.6373, 0.3344, 0.0825], ["Si", "2c", 0.6378, 0.1655, 0.1427], ["O", "1a", -0.0185, 0, 0.5442], ["O", "1a", -0.0138, 0, 0.6673], ["O", "1a", 0.027, 0, 0.4208], ["O", "1a", 0.033, 0, 0.7904], ["O", "1a", 0.0888, 0, 0.9147], ["O", "1a", 0.1046, 0, 0.295], ["O", "1a", 0.144, 0, 0.041], ["O", "1a", 0.1491, 0, 0.1673], ["O", "1a", 0.29, 0, 0.605], ["O", "1a", 0.3055, 0, 0.4853], ["O", "1a", 0.3115, 0, 0.7246], ["O", "1a", 0.3687, 0, 0.8383], ["O", "1a", 0.3642, 0, 0.3706], ["O", "1a", 0.4973, 0, 0.9113], ["O", "1a", 0.521, 0, 0.264], ["O", "1a", 0.5551, 0, 0.1448], ["O", "1a", 0.5453, 0, 0.0252], ["O", "1a", 0.6936, 0, 0.5843], ["O", "1a", 0.712, 0, 0.7102], ["O", "1a", 0.719, 0, 0.4578], ["O", "1a", 0.7773, 0, 0.836], ["O", "1a", 0.8032, 0, 0.3313], ["O", "1a", 0.8301, 0, 0.9599], ["O", "1a", 0.8558, 0, 0.2064], ["O", "1a", 0.8659, 0, 0.0831], ["O", "1b", -0.0057, 0.5, 0.4826], ["O", "1b", 0.0022, 0.5, 0.7288], ["O", "1b", 0.0671, 0.5, 0.8522], ["O", "1b", 0.0497, 0.5, 0.3576], ["O", "1b", 0.125, 0.5, 0.9778], ["O", "1b", 0.1315, 0.5, 0.231], ["O", "1b", 0.1522, 0.5, 0.1042], ["O", "1b", 0.2927, 0.5, 0.545], ["O", "1b", 0.2963, 0.5, 0.665], ["O", "1b", 0.3356, 0.5, 0.7827], ["O", "1b", 0.3297, 0.5, 0.4269], ["O", "1b", 0.4839, 0.5, 0.3214], ["O", "1b", 0.5262, 0.5, 0.967], ["O", "1b", 0.5442, 0.5, 0.2048], ["O", "1b", 0.5552, 0.5, 0.0848], ["O", "1b", 0.6978, 0.5, 0.6472], ["O", "1b", 0.6993, 0.5, 0.5213], ["O", "1b", 0.7363, 0.5, 0.7732], ["O", "1b", 0.7476, 0.5, 0.3939], ["O", "1b", 0.8003, 0.5, 0.8982], ["O", "1b", 0.825, 0.5, 0.2682], ["O", "1b", 0.8554, 0.5, 0.0216], ["O", "1b", 0.8663, 0.5, 0.1447], ["O", "1b", 0.9792, 0.5, 0.6058], ["O", "2c", -0.0118, 0.1661, 0.606], ["O", "2c", -0.0096, 0.3342, 0.5446], ["O", "2c", -0.0049, 0.3336, 0.6674], ["O", "2c", 0.0028, 0.1653, 0.4832], ["O", "2c", 0.0115, 0.1665, 0.7288], ["O", "2c", 0.0269, 0.3359, 0.4216], ["O", "2c", 0.0381, 0.3335, 0.7899], ["O", "2c", 0.0772, 0.1722, 0.3587], ["O", "2c", 0.0848, 0.1675, 0.8531], ["O", "2c", 0.0909, 0.3315, 0.9151], ["O", "2c", 0.0935, 0.333, 0.2945], ["O", "2c", 0.1246, 0.1667, 0.9781], ["O", "2c", 0.132, 0.1689, 0.2308], ["O", "2c", 0.1448, 0.3324, 0.0414], ["O", "2c", 0.1483, 0.3319, 0.1675], ["O", "2c", 0.152, 0.1678, 0.1044], ["O", "2c", 0.2909, 0.2588, 0.5782], ["O", "2c", 0.2936, 0.2417, 0.6381], ["O", "2c", 0.2975, 0.2405, 0.5185], ["O", "2c", 0.3054, 0.2588, 0.6981], ["O", "2c", 0.314, 0.2593, 0.4591], ["O", "2c", 0.3268, 0.2389, 0.7581], ["O", "2c", 0.3573, 0.2675, 0.8178], ["O", "2c", 0.3448, 0.2443, 0.4002], ["O", "2c", 0.4346, 0.2221, 0.8747], ["O", "2c", 0.4276, 0.244, 0.3439], ["O", "2c", 0.5069, 0.2681, 0.9317], ["O", "2c", 0.5089, 0.2653, 0.2879], ["O", "2c", 0.533, 0.2379, 0.9913], ["O", "2c", 0.537, 0.2353, 0.2295], ["O", "2c", 0.5493, 0.2603, 0.0512], ["O", "2c", 0.5512, 0.2624, 0.1705], ["O", "2c", 0.5554, 0.2393, 0.111], ["O", "2c", 0.6939, 0.3322, 0.5841], ["O", "2c", 0.6977, 0.1676, 0.647], ["O", "2c", 0.7001, 0.1681, 0.5212], ["O", "2c", 0.7109, 0.3326, 0.7098], ["O", "2c", 0.7186, 0.3311, 0.4579], ["O", "2c", 0.7366, 0.1666, 0.7728], ["O", "2c", 0.759, 0.167, 0.3943], ["O", "2c", 0.7755, 0.3316, 0.8357], ["O", "2c", 0.7825, 0.1675, 0.8972], ["O", "2c", 0.7752, 0.3281, 0.3302], ["O", "2c", 0.8244, 0.3335, 0.9603], ["O", "2c", 0.8243, 0.1639, 0.2674], ["O", "2c", 0.8458, 0.1663, 0.0215], ["O", "2c", 0.8467, 0.3347, 0.2058], ["O", "2c", 0.8572, 0.1658, 0.1444], ["O", "2c", 0.8567, 0.3339, 0.083]], "relaxed_in": "r²SCAN", "starting_structure": "a measured one from the Crystallography Open Database"}, "notes_on_the_results": {"notes": ["Thermal expansion, quasi-harmonic to first order, in the learned potential PET-MAD, which learned r²SCAN: not settled, since on a structure that the potential relaxed and DFT didn't, the crystal's phonons, averaged over its pulls and pushes, have an imaginary mode of 96i cm⁻¹ at q = (0.19, 0.08, −0.25), which has 51% of its kinetic energy on O. It may be unstable, or turn so under a slight strain, but a potential can also invent such a mode. Here q is in the reciprocal axes of the conventional cell."]}, "run_times": {"this_calculation": ["The learned potential PET-MAD, relaxation (291 atoms): 13 min on 4 vCPUs (AMD EPYC).", "The learned potential PET-MAD, relaxation, and quasi-harmonic phonons in supercells (291-atom unit cell): 17 h on 16 vCPUs (AMD EPYC).", "Together these used 265 vCPU-hours."]}}